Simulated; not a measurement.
{"formula": "NaLi3U2S6", "space_group": "C2/m", "property": "relaxed structure and formation energy", "method": {"name": "r²SCAN", "program": "dft", "known_error": "On compounds of Pa to Cm in our tests, with or without rVV10, it missed over 50 measured formation enthalpies by 0.07 to 0.08 eV per atom and 147 volumes by 2.2% on average. Its competing phases and elements may have used any of our builds. Put on one zero, their energies agreed within 0.13 meV per atom in nine of ten, but about one magnetic run in fifty ended in another state."}, "notes": ["A learned potential took the relaxation's first steps, and DFT finished it. No distortion of lower symmetry was looked for, except any that an order of spins or orbitals brings, so the crystal may be unstable against one.", "In our tests the cohesive energies of Th to Cm missed by up to 1 eV per atom.", "A label such as Li1 counts that element's sites, in the structure's order.", "The formation energy is relative to bcc Na, bcc Li, α-U and orthorhombic S₈.", "A partly filled 5f shell has several states in r²SCAN, and a calculation can end in one that is up to 0.1 eV per atom above the lowest, with another gap and another ranking of the magnetic orders.", "The moments on uranium are the spins alone, without the orbital moment, which opposes the spin and is usually as large or larger. The real moments on uranium, and their order, may be quite different, or they may vanish.", "Uranium has no stable isotope, so this crystal is radioactive.", "r²SCAN can choose the wrong magnetic order, or give one to a crystal that really has none."], "caution": "Some of these results are doubtful; see the notes after them.", "structure": {"cell": {"a": 16.422, "b": 3.987, "c": 7.788, "beta": 101.49}, "sites": [["Na", "2a", 0, 0, 0], ["Li", "2c", 0, 0, 0.5], ["Li", "4i", 0.34, 0, 0.1635], ["U", "4i", 0.341, 0, 0.6798], ["S", "4i", 0.17, 0, 0.5726], ["S", "4i", 0.1743, 0, 0.0932], ["S", "4i", 0.4998, 0, 0.7355]], "relaxed_in": "r²SCAN", "before_relaxation": {"source": "a calculated one from the Alexandria database", "space_group": "C2/m", "cell": {"a": 16.433, "b": 3.916, "c": 7.79, "beta": 101.88}, "sites": [["Na", "2a", 0, 0, 0], ["Li", "2c", 0, 0, 0.5], ["Li", "4i", 0.3401, 0, 0.1669], ["U", "4i", 0.3387, 0, 0.6742], ["S", "4i", 0.1688, 0, 0.5751], ["S", "4i", 0.1749, 0, 0.0954], ["S", "4i", 0.4975, 0, 0.7325]]}}, "values": {"formation_energy_eV_per_atom": -1.656, "cohesive_energy_eV_per_atom": 4.53, "band_gap_eV": 0.2, "gap_is_direct": false, "least_direct_gap_eV": 0.42, "density_g_per_cm3": 4.73, "volume_Å3_per_atom": 20.82, "magnetic_order": "ferromagnetic", "kind_of_order_is_decided_in_this_method": false, "net_moment_μB_per_formula_unit": 4.0, "dimensions_of_bonding": 3, "is_polar": false, "nearest_neighbours_Å": {"U–S": 2.56, "Li–S": 2.59, "Na–S": 2.81}, "neighbours": {"Na": "6 S (2 at 2.81 and 4 at 2.87 Å) [NaS₆ octahedron]", "Li1": "6 S (4 at 2.71 and 2 at 2.74 Å) [LiS₆ octahedron, angles 85 to 95°]", "Li2": "6 S at 2.59 to 2.89 Å [LiS₆ octahedron, uneven bonds, angles 85 to 99°]", "U": "6 S at 2.56 to 2.78 Å [US₆ octahedron, angles 82 to 97°]", "S1": "3 Li (1 at 2.74 and 2 at 2.89 Å) and 3 U (1 at 2.77 and 2 at 2.78 Å)", "S2": "3 Li (1 at 2.67 and 2 at 2.80 Å), 2 U at 2.71 Å and 1 Na at 2.81 Å", "S3": "1 U at 2.56 Å, 3 Li (1 at 2.59 and 2 at 2.71 Å) and 2 Na at 2.87 Å"}, "shortest_distances_of_other_pairs_Å": {"Na–Li": 3.72, "Li–U": 3.77, "Na–U": 3.8, "Li–Li": 3.87, "Na–Na": 3.99, "U–U": 3.99}}, "notes_on_the_results": {"notes": ["Through its 6 S, Na shares edges with 2 Na, 6 Li and 4 U, and corners with 6 Li. Through its 6 S, Li1 shares edges with 2 Na, 6 Li and 4 U, and corners with 4 Na and 2 U. Through its 6 S, Li2 shares edges with 2 Na, 6 Li and 4 U, and corners with 1 Na and 5 U. Through its 6 S, U shares edges with 2 Na, 6 Li and 4 U, and corners with 6 Li.", "No energy above the hull was calculated in this method.", "The magnetic order is undecided, since the lowest states are too close to rank with confidence.", "An order of the f orbitals shifts atoms by up to 0.02 Å, which is averaged out in the structure that is given. Before that averaging, U has 6 S at 2.56 to 2.78 Å.", "The band gap is indirect, from the zone-boundary point k = (1, 0, −0.5) to a point near k = (0.03, 0.29, −0.04). Both edges of the gap belong to the majority spin. The least direct gap within one spin lies at a point near k = (0.73, 0.17, 0.02). r²SCAN puts the filled 5f levels of uranium too high and the empty ones too low, so the real gap may be much wider than r²SCAN's. Here k is in the reciprocal axes of the conventional cell.", "The f electrons can settle in several states here, and a plain start needn't reach the lowest. So after a first relaxation and search of the magnetic orders, the DFT code searched for it, on coarse settings and with no symmetry imposed. The r²SCAN structure and order were then found again, starting from that search's orbitals, which may have less symmetry than the structure that is given. A lower state may still exist, as in a larger cell. Each search of the orbitals was also tried with a negligible U, of 10⁻⁶ eV, which can change where it ends. The crystal isn't compared with competing phases, since their orbitals weren't searched in that way. The ground state wasn't run with spin–orbit coupling, since such a run can't be started from chosen orbitals here."]}, "run_times": {"relaxation_and_ground_state": ["The learned potential PET-OMat, first guess at the structure, which DFT may not use (12 atoms): 7 s on 4 vCPUs (AMD EPYC).", "r²SCAN single point, 23 runs: from 69 s (12 atoms, 36 k-points, spin-polarised) to 55 min (24 atoms, 30 k-points, spin-polarised, light settings) on 4 vCPUs (Intel Xeon), summing to 4.8 h.", "r²SCAN single point, 12 runs (spin-polarised): from 32 s (12 atoms, 160 k-points, light settings) to 29 min (48 atoms, 21 k-points, light settings) on 16 vCPUs (Intel Xeon), summing to 76 min.", "r²SCAN relaxation, 8 runs (spin-polarised): from 81 s (24 atoms, 80 k-points, 2 steps) to 2.3 h (48 atoms, 24 k-points, 11 steps) on 16 vCPUs (Intel Xeon), summing to 3.5 h.", "r²SCAN relaxation, 2 runs (spin-polarised, 2 steps): 4.2 min (24 atoms, 80 k-points) and 34 min (48 atoms, 40 k-points) on 32 vCPUs (Intel Xeon).", "r²SCAN single point (12 atoms, 162 k-points, light settings): 19 s on 4 vCPUs (Intel Xeon).", "r²SCAN single point, 9 runs (spin-polarised, light settings): from 15 s (24 atoms, 81 k-points) to 1.8 min (24 atoms, 96 k-points) on 16 vCPUs (Intel Xeon), summing to 6.8 min.", "r²SCAN search for the lowest filling of the orbitals, 6 runs (spin-polarised, light settings): from 68 s (12 atoms, 10 k-points) to 5.7 min (24 atoms, 6 k-points) on 4 vCPUs (Intel Xeon), summing to 19 min.", "r²SCAN relaxation, with its SCF unconverged (12 atoms, 72 k-points, spin-polarised, 2 steps): 36 min on 4 vCPUs (Intel Xeon).", "r²SCAN relaxation, with its SCF unconverged, 2 runs (48 atoms, spin-polarised): 14 min (24 k-points) and 28 min (40 k-points) on 16 vCPUs (Intel Xeon).", "r²SCAN single point with band energies, 3 runs (12 atoms, 160 k-points, spin-polarised): from 14 min (bands at 15 k-points) to 17 min (bands at 277 k-points) on 4 vCPUs (Intel Xeon), summing to 47 min.", "Together these used 136 vCPU-hours."]}}